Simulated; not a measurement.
{"material": "InSe on PtSSe", "family": "stacked monolayers of unlike semiconductors", "design": {"first": "PtSSe", "second": "InSe"}, "what": "The band offsets of one monolayer on another. The barrier for an electron is the second sheet's conduction edge less the first's, and for a hole the first's valence edge less the second's. Where a sheet's two faces are of different elements, the one named last faces the other sheet. A polar sheet's free structure may be given either way up. No sheet's stability was tested. Structures are Cartesian, in Å.", "method": "Each free sheet is relaxed in r²SCAN+rVV10 within its structure type, after a rough relaxation in PBEsol. Its band edges against the vacuum are HSE06's, with r²SCAN's shift by spin–orbit coupling. A slightly strained common cell, relaxed in r²SCAN+rVV10, adds the dipole that joining makes. It stands for a twisted or incommensurate stack, on which the spacing and binding depend. The sheets' mixing of states and screening of each other are left out, as are excitons, and an alloy is one ordered cell. All is in VASP, without spin polarisation.", "check_against_measurements": {"summary": "No barrier for electrons was scored against a measurement in this family. Five between dichalcogenides of Mo, W or Pt were missed by 0.07 eV on average (Baranowski 2017, Li 2021, Catanzaro 2023, Zhao 2024, Zhang 2025). The one that was found for another sheet, from MoS₂ into BN, is converted from two measurements for holes that disagree (Xing 2020, Huberich 2026), and the calculation is 1.3 eV under their mean. The barrier for holes failed its check, mostly through doubtful measurements that it missed by up to 2.8 eV, as from WSe₂ into SnS₂ (Zribi 2019). It was 0.4 to 0.5 eV too small into BN from three dichalcogenides (Ulstrup 2019, Sushko 2020, Magorrian 2022), and 0.4 too large from MoSe₂ into PbI₂ (Xiao 2020). From WS₂ into GaS it is 0.97 eV, against 0.58 for stoichiometric GaS and 0.92 for a sulphur-poor film (Lu 2021). The least change below is a guess from those misses. No binding energy was checked.", "properties": {"barrier for electrons": {"bar": "unchecked", "least_change_taken_as_resolved": "0.6 eV"}}, "failed": {"barrier for holes": "an error in a change of 1.12 eV, against a bar of 0.35 and 1.07 for predicting no change, mostly through three doubtful measurements among nine"}}, "caution": "Some of these results are doubtful; see the notes after them.", "first": {"name": "PtSSe", "formula": "PtSeS", "structure_type": "octahedra, like CdI₂", "edges_against_the_facing_vacuum_eV": {"r2SCAN": {"valence": -5.9, "conduction": -4.115}, "HSE06": {"valence": -6.179, "conduction": -3.911}, "HSE06_with_spin_orbit_shift": {"valence": -6.042, "conduction": -3.931}}, "edges_in_this_cell's_zone": ["Γ", "0.45 Å⁻¹ from Γ"], "gap_eV": 2.111, "least_direct_gap_eV": 2.29, "vacuum_rise_from_far_to_facing_side_eV": -0.744, "before_relaxing": {"symbols": ["S", "Pt", "Se"], "cell": [[3.4463, 0.0, 0.0], [-1.72315, 2.984583, 0.0], [0.0, 0.0, 16.970596]], "positions": [[-0.0, 1.989722, 7.0], [0.0, 0.0, 8.359818], [1.72315, 0.994861, 9.970596]]}, "relaxed": {"symbols": ["S", "Pt", "Se"], "cell": [[3.606292, 0.0, 0.0], [-1.803146, 3.12314, 0.0], [0.0, 0.0, 16.576884]], "positions": [[-0.0, 2.082093, 7.0], [-0.0, 0.0, 8.224162], [1.803146, 1.041047, 9.576884]]}}, "second": {"name": "InSe", "formula": "InSe", "structure_type": "like GaSe, with pairs of bonded cations", "edges_against_the_facing_vacuum_eV": {"r2SCAN": {"valence": -6.247, "conduction": -4.191}, "HSE06": {"valence": -6.51, "conduction": -4.098}, "HSE06_with_spin_orbit_shift": {"valence": -6.481, "conduction": -4.092}}, "edges_in_this_cell's_zone": ["0.26 Å⁻¹ from Γ", "Γ"], "gap_eV": 2.388, "least_direct_gap_eV": 2.426, "vacuum_rise_from_far_to_facing_side_eV": 0.0, "before_relaxing": {"symbols": ["Se", "In", "In", "Se"], "cell": [[4.0348, 0.0, 0.0], [-2.0174, 3.494239, 0.0], [0.0, 0.0, 19.238218]], "positions": [[0.0, 2.329493, 7.0], [0.0, 0.0, 8.199109], [0.0, 0.0, 11.039109], [0.0, 2.329493, 12.238218]]}, "relaxed": {"symbols": ["Se", "In", "In", "Se"], "cell": [[4.011502, 0.0, 0.0], [-2.005751, 3.474063, 0.0], [0.0, 0.0, 19.338105]], "positions": [[-0.0, 2.316042, 7.0], [-0.0, 0.0, 8.276036], [-0.0, 0.0, 11.062069], [-0.0, 2.316042, 12.338105]]}}, "alignment": "type II, with electrons in InSe and holes in PtSSe, 1.94 eV apart", "barriers_from_first_into_second_eV": {"electron": -0.169, "hole": 0.447}, "stack": {"principal_strains": [[-0.0182, -0.0182], [0.0192, 0.0192]], "spacing_A": 3.57, "rigid_binding_meV_per_A2": 12.82, "rise_of_second_sheet_by_the_dipole_eV": -0.008, "before_relaxing": {"symbols": ["S", "Pt", "Se", "S", "Pt", "Se", "S", "Pt", "Se", "S", "Pt", "Se", "Se", "In", "In", "Se", "Se", "In", "In", "Se", "Se", "In", "In", "Se"], "cell": [[7.081589, 0.0, 0.0], [-3.540794, 6.132836, 0.0], [0.0, 0.0, 25.190989]], "positions": [[0.0, 2.044278, 7.0], [0.0, 0.0, 8.224162], [1.770397, 1.02214, 9.576884], [-1.770397, 5.110696, 7.0], [-1.770397, 3.066418, 8.224162], [0.0, 4.088558, 9.576884], [3.540795, 2.044278, 7.0], [3.540795, 0.0, 8.224162], [5.311192, 1.02214, 9.576884], [1.770398, 5.110696, 7.0], [1.770397, 3.066418, 8.224162], [3.540795, 4.088558, 9.576884], [2.67053, 0.17, 18.190989], [3.850795, 2.214279, 16.914953], [3.850795, 2.214279, 14.12892], [2.67053, 0.17, 12.852884], [-0.870265, 2.214279, 18.190989], [0.31, 4.258557, 16.914953], [0.31, 4.258557, 14.12892], [-0.870265, 2.214279, 12.852884], [2.67053, 4.258557, 18.190989], [0.31, 0.17, 16.914953], [0.31, 0.17, 14.12892], [2.67053, 4.258557, 12.852884]]}, "relaxed": {"symbols": ["S", "Pt", "Se", "S", "Pt", "Se", "S", "Pt", "Se", "S", "Pt", "Se", "Se", "In", "In", "Se", "Se", "In", "In", "Se", "Se", "In", "In", "Se"], "cell": [[7.081589, 0.0, 0.0], [-3.540794, 6.132836, 0.0], [0.0, 0.0, 25.511877]], "positions": [[0.003852, 2.042902, 7.0], [-0.000151, 2.6e-05, 8.25926], [1.766961, 1.026213, 9.653178], [-1.772659, 5.108261, 7.000784], [-1.768584, 3.065051, 8.260109], [0.000925, 4.090433, 9.659284], [3.541689, 2.044853, 7.001672], [3.539208, -0.000241, 8.26079], [5.306818, 1.017864, 9.656283], [1.768307, 5.113436, 7.00073], [1.770544, 3.067363, 8.259815], [3.547656, 4.086294, 9.648953], [2.670098, 0.170303, 18.511877], [3.851492, 2.213747, 17.27392], [3.85196, 2.214621, 14.469104], [2.674467, 0.166327, 13.224514], [-0.869859, 2.213896, 18.511817], [0.309289, 4.25793, 17.272667], [0.309543, 4.258938, 14.471548], [-0.868563, 2.218996, 13.220973], [2.670943, 4.258177, 18.510705], [0.310588, 0.17005, 17.27256], [0.309239, 0.171088, 14.466022], [2.663392, 4.258996, 13.229235]]}}, "notes_on_the_results": {"warnings": ["One barrier is too near zero for this method to settle the type of alignment."]}, "run_times": ["r²SCAN+rVV10 relaxation of a free sheet in VASP, on 9×9 k-points (3 atoms): 334 s on 16 vCPUs (Intel Xeon).", "r²SCAN and HSE06 bands of a free sheet in VASP, on 18×18 k-points (3 atoms): 274 s on 16 vCPUs (AMD EPYC).", "r²SCAN bands of a free sheet with spin–orbit coupling in VASP, on 36×36 k-points (3 atoms): 374 s on 16 vCPUs (Intel Xeon).", "r²SCAN+rVV10 relaxation of a free sheet in VASP, on 8×8 k-points (4 atoms): 367 s on 16 vCPUs (AMD EPYC).", "r²SCAN and HSE06 bands of a free sheet in VASP, on 12×12 k-points (4 atoms): 353 s on 16 vCPUs (AMD EPYC).", "r²SCAN bands of a free sheet with spin–orbit coupling in VASP, on 24×24 k-points (4 atoms): 667 s on 16 vCPUs (AMD EPYC).", "r²SCAN+rVV10 search for the stack's spacing in VASP, on 3×3 k-points (24 atoms): 1,610 s on 16 vCPUs (AMD EPYC).", "r²SCAN+rVV10 relaxation of the stack in VASP, on 3×3 k-points (24 atoms): 896 s on 16 vCPUs (AMD EPYC).", "r²SCAN+rVV10 energy and dipole of the stack in VASP, on 3×3 k-points (24 atoms): 166 s on 16 vCPUs (AMD EPYC).", "r²SCAN+rVV10 energy and dipole of the stack's lower sheet in VASP, on 3×3 k-points (12 atoms): 130 s on 16 vCPUs (AMD EPYC).", "r²SCAN+rVV10 energy and dipole of the stack's upper sheet in VASP, on 3×3 k-points (12 atoms): 223 s on 16 vCPUs (Intel Xeon)."]}